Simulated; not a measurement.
{"formula": "Ni5Zn", "space_group": "C2/m", "property": "orbital make-up of the electronic states", "method": {"name": "r²SCAN, with Löwdin's projections of the states", "program": "our DFT code", "known_error": "In our tests on 61 crystals, our DFT code and VASP agreed within 0.05 eV on a centre and 1 point on a share nine times in ten, but another choice of orbitals often changes a share by 10 to 60% of itself, and typically moves a centre by 0.1 eV, or by 0.3 for an early metal's d and 0.7 for a metal's p."}, "notes": ["Our DFT code projects the states on free atoms' orbitals, made orthogonal by Löwdin's method, and our own script averages over energy, so counts and shares are approximate.", "A shell's centre is the mean energy of the middle 80% of its filled states, over all its element's atoms, and its marks are the means around their 10% and 90% points. Its count includes its share of the bonds, so a formally empty shell has one too.", "In our tests against measurement (in arXiv:1505.05245 and arXiv:2007.11150), r²SCAN put the d states of Zn and Cd 1.6 to 3.2 eV too high.", "Energies are from the Fermi level, and states are counted down to −12 eV, or −17 for Zn 3d. A shell may have gaps between its marks, so its centre is a mean and needn't be a level. Weight in a distant band can pull a mark far out, and the centre too.", "Densities of states are of both spins, and are converged to about 5%, except beside narrow peaks and in dips. Those at the Fermi level are averaged over about 0.1 eV, so beside a steep edge they take in its tail.", "The rest of the states lies in shells that aren't named, such as most elements' outer s, or in no orbital, as between the atoms. Most metals' empty p shells aren't projected on, so their neighbours' counts and shares take in part of that weight.", "The remaining notes are on the crystal's structure and ground state.", "r²SCAN can give a metal moments that are too large, or that the real one lacks, and can choose the wrong order."], "caution": "The crystal's structure or ground state is in some doubt; see the notes after the results.", "structure": {"cell": {"a": 10.74, "b": 2.496, "c": 4.994, "beta": 103.45}, "sites": [["Ni", "2a", 0, 0, 0], ["Ni", "4i", 0.3297, 0, 0.6672], ["Ni", "4i", 0.332, 0, 0.1625], ["Zn", "2c", 0, 0, 0.5]], "relaxed_in": "r²SCAN", "starting_structure": "a calculated one from the Alexandria database"}, "values": {"filled_shells": {"Ni 3d": {"electrons_per_atom": 8.9, "centre_eV": -2.14, "lower_mark_eV": -4.0, "upper_mark_eV": -0.7}, "Zn 3d": {"electrons_per_atom": 10.0, "centre_eV": -7.55, "lower_mark_eV": -8.0, "upper_mark_eV": -6.7}}, "states_at_the_fermi_level_per_eV_per_atom": 0.95, "mean_states_per_eV_per_atom_in_ranges_from_the_fermi_level": {"−1.5 to 0 eV": 1.79, "−0.3 to 0 eV": 0.94, "0 to 0.3 eV": 0.99, "0 to 1.5 eV": 0.56}, "shares_at_the_fermi_level_percent": {"Ni 3d": 90, "the rest": 10}, "states_at_the_fermi_level_per_eV_per_atom_of_its_element": {"Ni 3d": 1.03, "Zn 3d": 0.014}}, "ground_state": {"method": "r²SCAN", "program": "our DFT code", "energy_above_hull_meV_per_atom": 28, "magnetic_order": "ferromagnetic"}, "notes_on_the_results": {"notes": ["Within 1.5 eV of the Fermi level the density of states, per eV and atom and averaged over about 0.1 eV, is highest (2.65) at −1.10 eV. Within 1.5 eV of the Fermi level it is lowest (0.31) at +1.20 eV.", "The remaining notes are on the crystal's structure and ground state.", "Another structure of this formula, one from Alexandria in space group Cmmm, lies 11 meV per atom below the crystal."]}, "run_times": {"this_property": ["Our DFT code, r²SCAN single point with density of states (6 atoms, 1,800 k-points, 10,206-point k-mesh for the density of states, spin-polarised): 2.0 min on 16 vCPUs (AMD EPYC)."]}}